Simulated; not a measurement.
{"formula": "NiNb3S6", "space_group": "P6_322", "property": "orbital make-up of the electronic states", "method": {"name": "r²SCAN, with Löwdin's projections of the states", "program": "our DFT code", "known_error": "In our tests on 61 crystals, our DFT code and VASP agreed within 0.05 eV on a centre and 1 point on a share nine times in ten, but another choice of orbitals often changes a share by 10 to 60% of itself, and typically moves a centre by 0.1 eV, or by 0.3 for an early metal's d and 0.7 for a metal's p."}, "notes": ["Our DFT code projects the states on free atoms' orbitals, made orthogonal by Löwdin's method, and our own script averages over energy, so counts and shares are approximate.", "A shell's centre is the mean energy of the middle 80% of its filled states, over all its element's atoms, and its marks are the means around their 10% and 90% points. Its count includes its share of the bonds, so a formally empty shell has one too.", "Energies are from the Fermi level, and states are counted down to −12 eV, or −17 for Nb 4d and S 3p. A shell may have gaps between its marks, so its centre is a mean and needn't be a level. Weight in a distant band can pull a mark far out, and the centre too.", "Densities of states are of both spins, and are converged to about 5%, except beside narrow peaks and in dips. Those at the Fermi level are averaged over about 0.1 eV, so beside a steep edge they take in its tail.", "The rest of the states lies in shells that aren't named, such as most elements' outer s, or in no orbital, as between the atoms. Most metals' empty p shells aren't projected on, so their neighbours' counts and shares take in part of that weight.", "The remaining notes are on the crystal's structure and ground state.", "Without a U, r²SCAN can turn an insulating sulfide or selenide with moments into a metal, as r²SCAN did GaV₄S₈ in our tests, though most such metals had no gap in HSE06 either.", "r²SCAN can give a metal moments that are too large, or that the real one lacks, and can choose the wrong order."], "values": {"filled_shells": {"Ni 3d": {"electrons_per_atom": 8.5, "centre_eV": -2.84, "lower_mark_eV": -5.0, "upper_mark_eV": -1.3}, "Nb 4d": {"electrons_per_atom": 4.1, "centre_eV": null, "lower_mark_eV": null, "upper_mark_eV": -0.4}, "S 3p": {"electrons_per_atom": 4.5, "centre_eV": -3.86, "lower_mark_eV": -6.0, "upper_mark_eV": -1.7}}, "states_at_the_fermi_level_per_eV_per_atom": 0.37, "mean_states_per_eV_per_atom_in_ranges_from_the_fermi_level": {"−1.5 to 0 eV": 0.45, "−0.3 to 0 eV": 0.5, "0 to 0.3 eV": 0.22, "0 to 1.5 eV": 0.2}, "shares_at_the_fermi_level_percent": {"Nb 4d": 66, "S 3p": 20, "Ni 3d": 9, "the rest": 4}, "states_at_the_fermi_level_per_eV_per_atom_of_its_element": {"Ni 3d": 0.34, "Nb 4d": 0.81, "S 3p": 0.12}}, "structure": {"cell": {"a": 5.801, "c": 11.974}, "sites": [["Ni", "2c", "1/3", "2/3", 0.25], ["Nb", "2a", 0, 0, 0], ["Nb", "4f", "1/3", "2/3", 0.5032], ["S", "12i", -0.0022, 0.3321, 0.6301]], "relaxed_in": "r²SCAN", "starting_structure": "a measured one from the Crystallography Open Database"}, "ground_state": {"method": "r²SCAN", "program": "our DFT code", "energy_above_hull_meV_per_atom": 0, "magnetic_order": "antiferromagnetic"}, "notes_on_the_results": {"notes": ["Part of Nb 4d lies far down, among the s bands, which pull its lower mark down to −9.3 eV, and can pull its centre too, which comes out at −3.15 eV, so neither is given as a value.", "Within 1.5 eV of the Fermi level the density of states, per eV and atom and averaged over about 0.1 eV, is highest (0.67) at −0.35 eV. It stays above half of that from −0.83 to +0.03 eV. Within 1.5 eV of the Fermi level it is lowest (0.000) at +1.45 eV."]}, "run_times": {"this_property": ["Our DFT code, r²SCAN single point with density of states (40 atoms, 72 k-points, 504-point k-mesh for the density of states, spin-polarised): 17 min on 16 vCPUs (AMD EPYC)."]}}